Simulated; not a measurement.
{"formula": "C18H10N2O2S2", "space_group": "Cc", "property": "refractive index and optical absorption", "method": {"name": "r²SCAN+rVV10 by independent particles, moved to HSE06's gap, without excitons, local fields, phonons or spin–orbit coupling", "program": "dft", "known_error": "In our tests on three crystals of molecules or rare-gas atoms the refractive index was 6 to 9% too high, partly because their relaxed cells are denser than the measured ones."}, "notes": ["Local fields, which are strong in a molecule or a molecular ion, would lower the index most along its bonds, and can halve the birefringence, though they hardly changed a carbonate's.", "The onsets rest on HSE06's gap, which is too narrow in such crystals, and leave out excitons, which lower a real edge and so take back much of that error, or reverse it. In our two tests, that gap lay 0.3 and 0.4 eV above the measured edge of absorption.", "Coordinates of k are in the reciprocal axes of the conventional cell."], "caution": "The crystal's structure or ground state is in some doubt; see the notes after the results.", "structure": {"cell": {"a": 7.976, "b": 24.107, "c": 7.188, "beta": 92.46}, "sites": [["C", "4a", 0, 0.0054, 0], ["C", "4a", 0.0271, 0.0958, 0.5072], ["C", "4a", 0.0376, 0.3046, 0.2551], ["C", "4a", 0.1693, 0.0097, 0.0628], ["C", "4a", 0.1619, 0.4929, 0.8733], ["C", "4a", 0.1954, 0.0911, 0.566], ["C", "4a", 0.2055, 0.1654, 0.1025], ["C", "4a", 0.2083, 0.2186, 0.8001], ["C", "4a", 0.2323, 0.4548, 0.3999], ["C", "4a", 0.2421, 0.0645, 0.095], ["C", "4a", 0.2636, 0.0383, 0.5923], ["C", "4a", 0.2616, 0.4463, 0.9078], ["C", "4a", 0.2944, 0.1878, 0.9379], ["C", "4a", 0.2937, 0.2352, 0.6447], ["C", "4a", 0.3988, 0.4478, 0.4623], ["C", "4a", 0.4299, 0.4521, 0.9719], ["C", "4a", 0.464, 0.1773, 0.9158], ["C", "4a", 0.469, 0.3925, 0.4904], ["H", "4a", 0.0375, 0.3452, 0.5211], ["H", "4a", 0.0329, 0.4877, 0.8244], ["H", "4a", 0.0776, 0.2293, 0.8155], ["H", "4a", 0.1006, 0.1923, 0.1329], ["H", "4a", 0.1698, 0.3129, 0.2365], ["H", "4a", 0.1562, 0.4182, 0.373], ["H", "4a", 0.2308, 0.2595, 0.5356], ["H", "4a", 0.2731, 0.1274, 0.5893], ["H", "4a", 0.2922, 0.1615, 0.2232], ["H", "4a", 0.3948, 0.0345, 0.6357], ["O", "4a", 0.3889, 0.072, 0.1484], ["O", "4a", 0.391, 0.3497, 0.4559], ["N", "4a", 0.1355, 0.1099, 0.0634], ["N", "4a", 0.4547, 0.2231, 0.6189], ["S", "4a", 0.1937, 0.3784, 0.878], ["S", "4a", 0.4205, 0.3422, 0.9685]], "relaxed_in": "r²SCAN+rVV10", "starting_structure": "a measured one from the Crystallography Open Database"}, "values": {"refractive_index_at_long_wavelengths": 2.09, "electronic_permittivity": 4.35, "refractive_index_at_589_nm": 2.46, "refractive_index_at_589_nm_by_polarisation": {"at 14° from c": 1.76, "at 16° from a": 2.47, "along b": 2.99}, "birefringence_at_long_wavelengths": 0.625, "birefringence_at_589_nm": 1.23, "abbe_number": null, "onset_of_direct_absorption_at_1_per_μm_eV": 2.36, "onset_above_band_gap_eV": 0.01, "onset_of_direct_absorption_at_10_per_μm_eV": 2.42, "direct_absorption_at_589_nm_per_μm": 0, "efficiency_of_an_ideal_solar_cell_0.5_μm_thick_by_direct_absorption_percent": 13.5}, "ground_state": {"method": "r²SCAN+rVV10", "program": "dft", "energy_above_hull_meV_per_atom": 210, "magnetic_order": "none"}, "notes_on_the_results": {"notes": ["Every transition is moved up by 0.51 eV, which makes the least direct gap 2.36 eV, as in HSE06. That is also its band gap, to within 0.02 eV.", "The transition across r²SCAN+rVV10's least direct gap, at the zone-boundary point k = (0, 1, 0), is weak: its Kane energy 2|p|²/m is 0.14 eV, as a mean over polarisations. The first transition at that point whose mean Kane energy is 1 eV or more lies 1.88 eV higher. But absorption is strong just above that gap, so the transition across the least direct gap doesn't describe the edge.", "Some polarisation reaches 1 per μm at 2.36 eV, and at 2.66 eV all of them do, a spread of 0.30 eV. The first polarisation lies at 12° from a and the last at 31° from c, 44° apart.", "Up to 9 eV, the mean ε₂, smoothed by 0.1 eV, has 5 peaks, of which the lowest in energy and the most prominent are 8.0 at 2.6 eV, 3.0 at 4.2 eV, 5.5 at 5.7 eV and 2.3 at 7.8 eV.", "The mean index rises by 0.8996 from 656 to 486 nm, for an Abbe number of 1.6, which doesn't count, since the crystal absorbs at or near those wavelengths.", "Sunlight (AM1.5G) offers 8.2 mA/cm² above the band gap of 2.35 eV, of which a film 500 nm thick on a mirror, with no reflection at its front, absorbs 7.2. With only the radiative loss of a perfect absorber with that gap, a film's efficiency would be 13.5%.", "The remaining notes are on the crystal's structure and ground state.", "In our tests on crystals of molecules, so narrow a gap in r²SCAN+rVV10 was typically 25 to 40% narrower than HSE06's, which may itself be too narrow."]}, "run_times": {"this_property": ["HSE06 single point with band energies (68 atoms, 15 k-points, bands at 5 k-points): 68 s on 32 vCPUs (Intel Xeon).", "r²SCAN+rVV10 single point with independent-particle optics (68 atoms, 24 k-points, 282 bands, k·p interpolation between the k-points): 2.4 min on 16 vCPUs (Intel Xeon).", "r²SCAN+rVV10 single point with independent-particle optics (68 atoms, 24 k-points, 1 k-point for the optics, 89 empty bands): 98 s on 16 vCPUs (Intel Xeon).", "Together these used 1.7 vCPU-hours."]}}